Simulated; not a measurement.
{"series": "Capture at the (-1/-2) level of v_O in α-Al₂O₃, alone and with a neighbouring defect", "what_changes": "the neighbour", "about": "These values are gathered from the members' own records, and the series may have further members that aren't given here. A pair of members is compared in the methods that have both. The methods disagree on it if two put it in opposite orders, each by more than any stated margin, and it's otherwise too close to tell if one is within that margin. Signs are counted likewise. A percentage is null where the mean size is within the margin. Agreement between methods doesn't show that they're right.", "quantities": [{"quantity": "the level above the valence band, in eV", "methods_and_checks": ["DFT, in supercells of 120 to 224 sites, with the screened hybrid HSE06, r²SCAN with 1/ε∞ of exact exchange (DD-r²SCAN), the middle-range hybrid HISS and plain r²SCAN. Each has its own band edges and its own curves, along the line between the two charges' minima. A small v is a vacancy. HSE06's levels passed their lab check, missing 55 measured ones, mostly in Si, Ge and GaN, by 0.13 eV on average (10% of the gap), while HISS's and r²SCAN's failed it. HSE06's differences within a host missed by 0.14 eV, nearly their own mean size, its only three in oxides were about 0.4 eV too shallow, and no gate oxide or silicon nitride was checked."], "members": [{"member": "v_O", "note": "-1 is never the stable charge. Its own record has further notes. It's outside the gap in r²SCAN.", "HSE06": 7.83, "DD-r²SCAN": 9.11, "HISS": 8.62, "r²SCAN": 7.17}, {"member": "v_O–v_O", "HSE06": 7.47, "DD-r²SCAN": 8.76, "HISS": 8.26, "r²SCAN": 6.79}, {"member": "v_O–H_i", "note": "-2 is never the stable charge.", "HSE06": 7.78, "DD-r²SCAN": 8.91, "HISS": 8.56, "r²SCAN": 6.96}, {"member": "F_O–v_O", "note": "Its own record has further notes. The search for starts, in HSE06 or r²SCAN, met a state well under its own lowest F_O–v_O(-2), at this charge or another, in which the host had rearranged further or another defect had formed. That state wasn't taken as a start.", "HSE06": 7.92, "DD-r²SCAN": 9.04, "HISS": 8.69, "r²SCAN": 7.13}, {"member": "Si_Al–v_O", "note": "Its own record has further notes. In Si_Al–v_O(-1), Si has left its site.", "HSE06": 6.88, "DD-r²SCAN": 7.89, "HISS": 7.57, "r²SCAN": 6.02}, {"member": "Cl_O–v_O", "note": "Its own record has further notes.", "HSE06": 7.94, "DD-r²SCAN": 9.08, "HISS": 8.73, "r²SCAN": 7.12}, {"member": "Ga_Al–v_O", "note": "Its own record has further notes.", "HSE06": 7.3, "DD-r²SCAN": 8.48, "HISS": 7.99, "r²SCAN": 6.6}, {"member": "Ge_Al–v_O", "note": "Its own record has further notes.", "HSE06": 6.64, "DD-r²SCAN": 7.38, "HISS": 7.1, "r²SCAN": 5.8}, {"member": "Y_Al–v_O", "note": "Its own record has further notes.", "HSE06": 7.8, "DD-r²SCAN": 9.09, "HISS": 8.61, "r²SCAN": 7.13}, {"member": "La_Al–v_O", "note": "Its own record has further notes. It's outside the gap in r²SCAN.", "HSE06": 7.91, "DD-r²SCAN": 9.2, "HISS": 8.72, "r²SCAN": 7.26}], "agreement": {"margin": 0.03, "all methods": {"on_each_member's_sign": {"agree": 10, "disagree": 0}, "on_each_pair's_order": {"agree": 36, "disagree": 3, "too_close_to_tell": 6}}, "DD-r²SCAN against HSE06": {"on_each_member's_sign": {"agree": 10, "disagree": 0}, "on_each_pair's_order": {"agree": 36, "disagree": 2, "too_close_to_tell": 7}, "mean_difference": 1.15, "mean_absolute_difference_as_percent_of_the_mean_size": 15.2, "mean_absolute_difference_in_changes_between_members_as_percent_of_their_mean_size": 35.7}, "HISS against HSE06": {"on_each_member's_sign": {"agree": 10, "disagree": 0}, "on_each_pair's_order": {"agree": 40, "disagree": 0, "too_close_to_tell": 5}, "mean_difference": 0.738, "mean_absolute_difference_as_percent_of_the_mean_size": 9.8, "mean_absolute_difference_in_changes_between_members_as_percent_of_their_mean_size": 19.7}, "r²SCAN against HSE06": {"on_each_member's_sign": {"agree": 10, "disagree": 0}, "on_each_pair's_order": {"agree": 36, "disagree": 2, "too_close_to_tell": 7}, "mean_difference": -0.749, "mean_absolute_difference_as_percent_of_the_mean_size": 9.9, "mean_absolute_difference_in_changes_between_members_as_percent_of_their_mean_size": 19.1}}}, {"quantity": "the mean of the two charges' relaxation energies, in eV", "methods_and_checks": ["DFT, in supercells of 120 to 224 sites, with the screened hybrid HSE06, r²SCAN with 1/ε∞ of exact exchange (DD-r²SCAN), the middle-range hybrid HISS and plain r²SCAN. Each has its own band edges and its own curves, along the line between the two charges' minima. A small v is a vacancy. These missed their lab check: 20 in HSE06, mostly in GaN, were too large by 0.17 eV on average (53% of their mean), as an offset and not a factor, though changes within a host were good to 28%."], "members": [{"member": "v_O", "note": "-1 is never the stable charge. Its own record has further notes. r²SCAN's rests on an extended curve.", "HSE06": 1.4, "DD-r²SCAN": 1.57, "HISS": 1.57, "r²SCAN": 1.35}, {"member": "v_O–v_O", "HSE06": 1.13, "DD-r²SCAN": 1.22, "HISS": 1.21, "r²SCAN": 1.11}, {"member": "v_O–H_i", "note": "-2 is never the stable charge. HSE06's, HISS's and r²SCAN's rest on an extended curve.", "HSE06": 1.73, "DD-r²SCAN": 1.89, "HISS": 1.91, "r²SCAN": 1.77}, {"member": "F_O–v_O", "note": "Its own record has further notes. HSE06's and r²SCAN's rest on an extended curve.", "HSE06": 1.37, "DD-r²SCAN": 1.51, "HISS": 1.52, "r²SCAN": 1.38}, {"member": "Si_Al–v_O", "note": "Its own record has further notes. In Si_Al–v_O(-1), Si has left its site.", "HSE06": 1.64, "DD-r²SCAN": 1.78, "HISS": 1.79, "r²SCAN": 1.59}, {"member": "Cl_O–v_O", "note": "Its own record has further notes. HSE06's and r²SCAN's rest on an extended curve.", "HSE06": 1.2, "DD-r²SCAN": 1.31, "HISS": 1.32, "r²SCAN": 1.16}, {"member": "Ga_Al–v_O", "note": "Its own record has further notes.", "HSE06": 1.48, "DD-r²SCAN": 1.59, "HISS": 1.59, "r²SCAN": 1.46}, {"member": "Ge_Al–v_O", "note": "Its own record has further notes.", "HSE06": 1.87, "DD-r²SCAN": 1.92, "HISS": 1.95, "r²SCAN": 1.85}, {"member": "Y_Al–v_O", "note": "Its own record has further notes.", "HSE06": 1.19, "DD-r²SCAN": 1.25, "HISS": 1.27, "r²SCAN": 1.14}, {"member": "La_Al–v_O", "note": "Its own record has further notes.", "HSE06": 1.14, "DD-r²SCAN": 1.21, "HISS": 1.21, "r²SCAN": 1.09}], "agreement": {"margin": 0.03, "all methods": {"on_each_member's_sign": {"agree": 10, "disagree": 0}, "on_each_pair's_order": {"agree": 39, "disagree": 0, "too_close_to_tell": 6}}, "DD-r²SCAN against HSE06": {"on_each_member's_sign": {"agree": 10, "disagree": 0}, "on_each_pair's_order": {"agree": 39, "disagree": 0, "too_close_to_tell": 6}, "mean_difference": 0.11, "mean_absolute_difference_as_percent_of_the_mean_size": 7.8, "mean_absolute_difference_in_changes_between_members_as_percent_of_their_mean_size": 16.4}, "HISS against HSE06": {"on_each_member's_sign": {"agree": 10, "disagree": 0}, "on_each_pair's_order": {"agree": 41, "disagree": 0, "too_close_to_tell": 4}, "mean_difference": 0.119, "mean_absolute_difference_as_percent_of_the_mean_size": 8.4, "mean_absolute_difference_in_changes_between_members_as_percent_of_their_mean_size": 15.7}, "r²SCAN against HSE06": {"on_each_member's_sign": {"agree": 10, "disagree": 0}, "on_each_pair's_order": {"agree": 41, "disagree": 0, "too_close_to_tell": 4}, "mean_difference": -0.025, "mean_absolute_difference_as_percent_of_the_mean_size": 2.5, "mean_absolute_difference_in_changes_between_members_as_percent_of_their_mean_size": 10.7}}}, {"quantity": "the classical barrier to capturing an electron, in eV, where the level is in the gap and the curves give one under 2.5", "methods_and_checks": ["DFT, in supercells of 120 to 224 sites, with the screened hybrid HSE06, r²SCAN with 1/ε∞ of exact exchange (DD-r²SCAN), the middle-range hybrid HISS and plain r²SCAN. Each has its own band edges and its own curves, along the line between the two charges' minima. A small v is a vacancy. These missed their lab check: half of 16 in HSE06 were 0.12 to 2.3 eV where the measured activation energy is under 0.09, so a high one doesn't show that the real capture is slow."], "members": [{"member": "v_O", "note": "-1 is never the stable charge. Its own record has further notes.", "DD-r²SCAN": 0.05, "HISS": 0.09}, {"member": "v_O–v_O", "HSE06": 0.05, "DD-r²SCAN": 0.01, "HISS": 0.0}, {"member": "v_O–H_i", "note": "-2 is never the stable charge. r²SCAN's rests on an extended curve.", "DD-r²SCAN": 0.07}, {"member": "F_O–v_O", "note": "Its own record has further notes. r²SCAN's rests on an extended curve.", "DD-r²SCAN": 0.03}, {"member": "Si_Al–v_O", "note": "Its own record has further notes. In Si_Al–v_O(-1), Si has left its site.", "HSE06": 0.03, "DD-r²SCAN": 0.05, "HISS": 0.0, "r²SCAN": 0.04}, {"member": "Cl_O–v_O", "note": "Its own record has further notes.", "DD-r²SCAN": 0.01, "HISS": 0.07}, {"member": "Ga_Al–v_O", "note": "Its own record has further notes.", "HSE06": 0.08, "DD-r²SCAN": 0.0, "HISS": 0.0}, {"member": "Ge_Al–v_O", "note": "Its own record has further notes. DD-r²SCAN's rests on an extended curve.", "HSE06": 0.07, "DD-r²SCAN": 0.02, "HISS": 0.0}, {"member": "Y_Al–v_O", "note": "Its own record has further notes.", "DD-r²SCAN": 0.01, "HISS": 0.04}, {"member": "La_Al–v_O", "note": "Its own record has further notes.", "DD-r²SCAN": 0.01, "HISS": 0.05}]}]}